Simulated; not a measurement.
{"reaction": "[In(NH₂OH)(H₂O)₅]³⁺ + NH₂OH ⇌ [In(NH₂OH)₂(H₂O)₄]³⁺ + H₂O", "what": "Binding of NH₂OH, to give In(III) with 2 × hydroxylamine, at a net charge of +3", "ligand": {"name": "hydroxylamine", "as_a_neutral_molecule": "NH₂OH", "SMILES_without_its_movable_protons,_and_with_its_donors_numbered": "[NH2:1][O-:2]"}, "about": "An equilibrium in water at 25 °C and infinite dilution, of the sort that decides what wet etches, cleans and polishes dissolve and keep in solution. A complex here has one central atom, and is given in its lowest form found, with whatever number of bound waters that has. Ions and ligands are crossed to fill series, so many of these species would really precipitate, polymerise or react further, or form too slowly to be seen, and none of that is considered.", "series": ["Binding of NH₂OH, to give M(III) with 2 × hydroxylamine, at a net charge of +3", "Binding of L, with a charge of 0, to give In(III) with 2 × L, at a net charge of +3", "Binding of NH₂OH, to give In(III) with n × hydroxylamine, at a net charge of +3"], "method": {"solvent": "There are two models of the water, both inside a continuum. The fuller one gives each solute 12 explicit outer waters, beyond any that are bound to its centre. The other has no outer waters. The continuum has no hydrogen bonds, and hydrates small or highly charged ions too weakly, so without outer waters a reaction that neutralises charge is often too favourable by many powers of ten.", "structures": "The learned potential OrbMol-v2, with a cheap continuum and corrections from DFT, searched the number of bound waters, the donors, the protons' places, the shape and the conformation. The lowest forms were then relaxed in B3LYP-D4 by PySCF, in C-PCM water with SMD's radii, with def2-SVP on H to F, def2-TZVP on heavier atoms (less the main groups' f functions), and diffuse functions on N, chalcogens and halogens. They were ranked by their free energy in ωB97M-V, the main method, less 8 kJ/mol for each bound water, which is our estimate of its gain from outer waters. The lowest was given outer waters, as were any close second and any likely form with one or two more bound waters, which may last only among outer ones. The lowest of those was then taken, by that method and the potential's vibrations, or by DFT's own where those were in doubt. It's used in every method. The model with no outer waters uses the form from which that cluster was begun, which needn't be its own lowest. Except under its clusters, a species is described below as it is with no outer waters.", "outer_waters": "The learned potential searched about 250 arrangements of the outer waters on that form, and B3LYP-D4 relaxed the whole of the likeliest cluster in which the solute keeps its protons and ligands. Its vibrations are from one-sided differences of DFT's forces, less the potential's estimate of their anharmonic error. A solute X has the chemical potential of X(H₂O)₁₂, less that of (H₂O)₁₂ at a twelfth of the liquid's concentration. One minimum so stands for the liquid's many arrangements. Bound waters may come off as it relaxes, which leaves more than 12 outer ones, and those further ones are subtracted at water's own chemical potential. The solute's conformation isn't searched again among the waters, so it may keep an inner hydrogen bond that they would really open. A free ligand, or an ion with only water's ligands, usually has the mean of two or three independent searches. Any CCSD(T) value with outer waters is ωB97M-V's, plus what CCSD(T) changes in the reaction without them, in which each proton is for this counted as H₃O⁺ less H₂O. There is none if a species has another form among the waters.", "free_energies": "All methods share the terms for nuclear motion: a rigid rotor with B3LYP-D4's unscaled harmonic vibrations, from differences of its forces, with Grimme's free-rotor entropy for modes under about 100 cm⁻¹. Small imaginary wavenumbers, which waters' nearly free turns often give, count as real. The terms include the spin's multiplicity and the symmetry number, which for a complex and its clusters is that of its donors on the nearest ideal polyhedron, halved if it's chiral and its ligand isn't. A linear complex has the whole molecule's, if that is larger. Other forms, conformers and orbital degeneracy aren't counted. Solutes are at 1 mol/L, and water is the pure liquid.", "energies": "Final energies are single points by PySCF, in the def2-TZVPD basis with density fitting, in SMD's continuum of water at 25 °C, with SMD18's radii for Br and I and at least 2 Å for each metal. Elements past Kr have def2's scalar-relativistic core potentials, and there is no other relativity, no spin–orbit coupling and no counterpoise correction. The second continuum is C-PCM, with 1.2 times the van der Waals radii (1.32 Å for H, and at least 2.4 Å for metals) and no surface tensions. The values in a vacuum are on the same structures. There most ions with two or more negative charges don't bind their last electrons, which only the basis holds in. CCSD(T) is a composite estimate of its basis limit in a vacuum, with ωB97M-V's solvation energy added: Hartree–Fock in quadruple zeta, MP2's correlation extrapolated from triple and quadruple zeta (both by PySCF), and Psi4's DLPNO-CCSD(T) less its local MP2 in triple zeta, with its normal cut-offs, but for a tight one on pairs and looser ones on triples. The bases are jun-cc-pV(n+d)Z for H, B to F and Al to Cl, cc-pwCVnZ for the d block, and aug-cc-pwCVnZ less its highest diffuse shell for the heavier p block, with core potentials from Cu on. The d block's outer cores and the heavier p block's d shells are correlated, and other cores are frozen. On 14 small reactions of ours, the local approximation was 0.014 eV (0.6% of their mean size) from canonical CCSD(T) on average, and at most 0.04 eV (3%), and bound every complex a little too weakly.", "water": "With outer waters, a water molecule's chemical potential is the step from (H₂O)₁₂ to (H₂O)₁₃, by the means of about 16 searches of each. Without them, it's that of one molecule in the continuum, at 55.34 mol/L.", "properties": "Charges, spins and Wiberg's bond orders are of ωB97M-V's orbitals in SMD, in intrinsic atomic orbitals that are built on the free atoms' Hartree–Fock orbitals. The frontier levels are that calculation's too, where the lowest empty one is often a diffuse state, and the dipole is about the centre of mass.", "tests": "Of 464 species that were searched again with twice the starts, 13 came out over 14 kJ/mol lower with outer waters, which is 2.5 powers of ten in a constant, and 13 as much higher. The largest fall was 25 kJ/mol. Of 925 searches of outer waters on ions that had several, 1 ended over 25 kJ/mol above their middle one, or the lower of two. Such a stray is left out, but wouldn't be noticed in a complex with a ligand, which nearly always has only one. In 189 reactions with no outer waters, ωB97M-V/def2-QZVPPD was 2.9 kJ/mol from the main method on average (4.2% of their free energies' mean size). In 189 reactions with no outer waters, ωB97M-V by Psi4 was 0.9 kJ/mol from the main method on average (1.3% of their free energies' mean size).", "runs": "The runs below include those on rival forms, whose warnings needn't apply to the forms that are used."}, "results": [{"model": "with 12 outer waters", "equation": "[In(NH₂OH)(H₂O)₅]³⁺ + NH₂OH ⇌ [In(NH₂OH)₂(H₂O)₄]³⁺ + H₂O", "known_error": "Against 553 binding constants that were measured, or follow from measured constants, ωB97M-V's values with 12 outer waters were 2.5 powers of ten off on average (50% of their mean size), with a mean error of +1.8. The other methods' average misses were: PBE0-D3(BJ) 3.3, r²SCAN-D4 2.9, CCSD(T) 2.5 (on 131). Between like-charged cases that differ only in the ion or the ligand, the 2741 changes were off by 67% of their measured mean size, and 92% of the 1754 of a power of ten or more had the right sign. Within one oxidation state, the 2708 changes were off by 67% of their measured mean size, and 92% of the 1736 of a power of ten or more had the right sign. The check of ωB97M-V, whose marks were 2 powers of ten, 50% and 85%, was missed. For the 270 with a ligand that we class, like this one, as binding by one donor, the mean error was +0.3, with a standard deviation of 1.9. For the 17 with this ion, the mean error was +0.4, with a standard deviation of 2.4. Too few have this case's charges or this ligand to give an error for those.", "scatter": "Independent searches of one solute's outer waters scatter by about 6 kJ/mol, which here is a standard deviation of about 1.5 in the value.", "log₁₀ K of binding": {"ωB97M-V": 1.1, "PBE0-D3(BJ)": 1.9, "r²SCAN-D4": 1.2, "CCSD(T)": 1.3}, "agreement": "The 4 methods agree in sign, and span 0.8, or 73% of ωB97M-V's value. They share the structures and the model of the water, whose errors aren't in that spread."}, {"model": "with no outer waters", "equation": "[In(NH₂OH)(H₂O)₅]³⁺ + NH₂OH ⇌ [In(NH₂OH)₂(H₂O)₄]³⁺ + H₂O", "known_error": "Against 553 binding constants that were measured, or follow from measured constants, ωB97M-V's values with no outer waters were 9.3 powers of ten off on average (185% of their mean size), with a mean error of +9.3. The other methods' average misses were: PBE0-D3(BJ) 10.0, r²SCAN-D4 10.1, LC-ωPBE-D3(BJ) 10.4, CCSD(T) 9.1 (on 188). Between like-charged cases that differ only in the ion or the ligand, the 2741 changes were off by 121% of their measured mean size, and 93% of the 1754 of a power of ten or more had the right sign. Within one oxidation state, the 2708 changes were off by 120% of their measured mean size, and 93% of the 1736 of a power of ten or more had the right sign. The check of ωB97M-V, whose marks were 2 powers of ten, 50% and 85%, was missed. For the 270 with a ligand that we class, like this one, as binding by one donor, the mean error was +6.9, with a standard deviation of 5.1. For the 17 with this ion, the mean error was +11.2, with a standard deviation of 5.1. Too few have this case's charges or this ligand to give an error for those.", "log₁₀ K of binding": {"ωB97M-V": 3.8, "PBE0-D3(BJ)": 4.7, "r²SCAN-D4": 4.9, "LC-ωPBE-D3(BJ)": 4.6, "CCSD(T)": 4.1}, "agreement": "The 5 methods agree in sign, and span 1.1, or 29% of ωB97M-V's value. They share the structures and the model of the water, whose errors aren't in that spread.", "in_another_continuum": {"ωB97M-V in C-PCM": 5.3}}], "free_energy's_parts_kJ_per_mol": {"ωB97M-V energy in a vacuum": -109.4, "ωB97M-V SMD solvation": 68.1, "B3LYP-D4 nuclear motion, with spin and symmetry": 19.4, "total with no outer waters": -21.8, "ωB97M-V change to the model with outer waters": 15.7, "total with 12 outer waters": -6.2}, "species": [{"species": "[In(NH₂OH)(H₂O)₅]³⁺", "spin": "singlet", "coordination_number": 6, "shape": "octahedral", "opposite_each_other": ["H₂O and H₂O", "H₂O and H₂O", "H₂O and O on N of NH₂OH"], "bonds_to_the_centre": [{"donor": "O on N of NH₂OH", "B3LYP-D4_lengths_Å": [2.117], "ωB97M-V_bond_orders": [0.47]}, {"donor": "H₂O", "B3LYP-D4_lengths_Å": [2.196, 2.204, 2.21, 2.216, 2.235], "ωB97M-V_bond_orders": [0.32, 0.32, 0.31, 0.31, 0.29]}], "ωB97M-V_charges_e": {"In": 1.73, "NH₂OH": 0.29, "H₂O, on average": 0.2}, "the_ligands'_movable_protons_are_on": {"amine N": 1}, "most_positive_proton": {"on": "O", "ωB97M-V_charge_e": 0.451, "B3LYP-D4_bond_length_Å": 0.974}, "ωB97M-V_levels_eV": {"highest filled": -11.389, "lowest empty": -0.187}, "ωB97M-V_dipole_D": 9.99, "ωB97M-V_SMD_solvation_energy_kJ_per_mol": -1912.0, "CCSD_T1_diagnostic": 0.0117, "B3LYP-D4_zero_point_energy_kJ_per_mol": 440.8, "symmetry_number": 4, "searched": {"relaxations by the learned potential": 528, "constitutions ranked by DFT": 51, "forms that DFT began to relax": 10}, "other_forms": [{"form": "[In(NH₂OH)(H₂O)₆]³⁺", "spin": "singlet", "shape": "capped octahedral", "donors": {"O on N of NH₂OH": 1, "H₂O": 6}, "the_ligands'_movable_protons_are_on": {"amine N": 1}, "free_energy_above_it_with_no_outer_waters_kJ_per_mol": {"ωB97M-V": 10.5, "PBE0-D3(BJ)": 17.4, "r²SCAN-D4": 7.2, "LC-ωPBE-D3(BJ)": 19.9}}], "forms_compared_with_outer_waters": {"about": "Each is from its own search, and as DFT left it. Their free energies are by ωB97M-V and the learned potential's vibrations, and are unsure by about 10 kJ/mol. ", "forms": [{"form": "[In(NH₂OH)(H₂O)₅]³⁺", "spin": "singlet", "shape": "octahedral", "donors": {"O on N of NH₂OH": 1, "H₂O": 5}, "the_ligands'_movable_protons_are_on": {"amine N": 1}, "free_energy_kJ_per_mol": 0}, {"form": "[In(NH₂OH)(H₂O)₆]³⁺", "spin": "singlet", "shape": "capped trigonal prismatic", "donors": {"O on N of NH₂OH": 1, "H₂O": 6}, "the_ligands'_movable_protons_are_on": {"amine N": 1}, "free_energy_kJ_per_mol": 33}]}, "its_clusters_with_outer_waters": [{"hydrogen_bonds_given_to_the_outer_waters": 12, "hydrogen_bonds_taken_from_them": 2, "ωB97M-V_charge_on_them_e": 0.92, "B3LYP-D4_bonds_to_the_centre_Å": {"O on N of NH₂OH": [2.139], "H₂O": [2.178, 2.204, 2.215, 2.218, 2.219]}, "ωB97M-V_chemical_potential_less_that_with_no_outer_waters_kJ_per_mol": -72.1}]}, {"species": "NH₂OH", "spin": "singlet", "the_ligands'_movable_protons_are_on": {"O on N": 1}, "most_positive_proton": {"on": "O", "ωB97M-V_charge_e": 0.421, "B3LYP-D4_bond_length_Å": 0.969}, "ωB97M-V_most_negative_donor's_charge_e": -0.55, "ωB97M-V_levels_eV": {"highest filled": -10.035, "lowest empty": 1.509}, "ωB97M-V_dipole_D": 0.78, "ωB97M-V_SMD_solvation_energy_kJ_per_mol": -21.9, "CCSD_T1_diagnostic": 0.0104, "B3LYP-D4_zero_point_energy_kJ_per_mol": 104.1, "symmetry_number": 1, "searched": {"relaxations by the learned potential": 132, "constitutions ranked by DFT": 2, "forms that DFT began to relax": 3}, "its_clusters_with_outer_waters": [{"hydrogen_bonds_given_to_the_outer_waters": 2, "hydrogen_bonds_taken_from_them": 2, "ωB97M-V_charge_on_them_e": -0.06, "ωB97M-V_chemical_potential_less_that_with_no_outer_waters_kJ_per_mol": 6.5}, {"hydrogen_bonds_given_to_the_outer_waters": 2, "hydrogen_bonds_taken_from_them": 2, "ωB97M-V_charge_on_them_e": -0.05, "ωB97M-V_chemical_potential_less_that_with_no_outer_waters_kJ_per_mol": 9.8}, {"hydrogen_bonds_given_to_the_outer_waters": 1, "hydrogen_bonds_taken_from_them": 2, "ωB97M-V_charge_on_them_e": -0.06, "ωB97M-V_chemical_potential_less_that_with_no_outer_waters_kJ_per_mol": 15.2}]}, {"species": "[In(NH₂OH)₂(H₂O)₄]³⁺", "spin": "singlet", "coordination_number": 6, "shape": "octahedral", "opposite_each_other": ["H₂O and H₂O", "H₂O and O on N of NH₂OH", "H₂O and O on N of NH₂OH"], "bonds_to_the_centre": [{"donor": "O on N of NH₂OH", "B3LYP-D4_lengths_Å": [2.132, 2.155], "ωB97M-V_bond_orders": [0.45, 0.41]}, {"donor": "H₂O", "B3LYP-D4_lengths_Å": [2.208, 2.215, 2.22, 2.253], "ωB97M-V_bond_orders": [0.32, 0.31, 0.31, 0.28]}], "ωB97M-V_charges_e": {"In": 1.67, "NH₂OH, on average": 0.28, "H₂O, on average": 0.19}, "the_ligands'_movable_protons_are_on": {"amine N": 2}, "most_positive_proton": {"on": "O", "ωB97M-V_charge_e": 0.448, "B3LYP-D4_bond_length_Å": 0.974}, "ωB97M-V_levels_eV": {"highest filled": -11.208, "lowest empty": -0.1}, "ωB97M-V_dipole_D": 9.3, "ωB97M-V_SMD_solvation_energy_kJ_per_mol": -1835.0, "CCSD_T1_diagnostic": 0.0121, "B3LYP-D4_zero_point_energy_kJ_per_mol": 491.5, "symmetry_number": 2, "searched": {"relaxations by the learned potential": 660, "constitutions ranked by DFT": 78, "forms that DFT began to relax": 9}, "other_forms": [{"form": "[In(NH₂OH)₂(H₂O)₅]³⁺", "spin": "singlet", "shape": "capped octahedral", "donors": {"O on N of NH₂OH": 2, "H₂O": 5}, "the_ligands'_movable_protons_are_on": {"amine N": 2}, "free_energy_above_it_with_no_outer_waters_kJ_per_mol": {"ωB97M-V": 14.0, "PBE0-D3(BJ)": 20.3, "r²SCAN-D4": 11.7, "LC-ωPBE-D3(BJ)": 23.3}}], "B3LYP-D4_harmonic_wavenumbers_cm⁻¹": "20 45 60 76 79 90 98 108 109 113 119 131 140 147 171 218 242 259 283 300 334 349 379 401 436 446 456 472 500 604 652 658 679 1059 1074 1192 1197 1206 1222 1520 1534 1569 1576 1577 1578 1579 1589 1589 1601 3221 3333 3402 3417 3451 3455 3717 3719 3721 3727 3791 3792 3794 3802", "B3LYP-D4_atoms_Å": "In 0.000 0.000 0.000; N -1.054 -2.874 -0.216; O -0.983 -1.681 -0.923; H -1.853 -2.871 0.439; H -1.185 -3.657 -0.874; N 1.264 -1.079 -2.501; O 1.323 0.040 -1.672; H 1.175 -0.785 -3.485; H 0.443 -1.674 -2.256; O -1.513 1.360 -0.889; O 1.064 1.791 0.733; O 1.248 -1.522 1.097; O -1.222 -0.053 1.847; H -0.192 -3.051 0.330; H 2.120 -1.647 -2.411; H -1.576 2.240 -0.477; H -2.420 1.009 -0.920; H 2.005 1.833 0.487; H 1.029 1.927 1.697; H 2.173 -1.580 0.800; H 1.275 -1.460 2.067; H -0.731 -0.012 2.687; H -1.906 0.638 1.900", "forms_compared_with_outer_waters": {"about": "Each is from its own search, and as DFT left it. Their free energies are by ωB97M-V and the learned potential's vibrations, and are unsure by about 10 kJ/mol. ", "forms": [{"form": "[In(NH₂OH)₂(H₂O)₄]³⁺", "spin": "singlet", "shape": "octahedral", "donors": {"O on N of NH₂OH": 2, "H₂O": 4}, "the_ligands'_movable_protons_are_on": {"amine N": 2}, "free_energy_kJ_per_mol": 0}, {"form": "[In(NH₂OH)₂(H₂O)₅]³⁺", "spin": "singlet", "shape": "capped octahedral", "donors": {"O on N of NH₂OH": 2, "H₂O": 5}, "the_ligands'_movable_protons_are_on": {"amine N": 2}, "free_energy_kJ_per_mol": 26}]}, "its_clusters_with_outer_waters": [{"hydrogen_bonds_given_to_the_outer_waters": 11, "hydrogen_bonds_taken_from_them": 2, "ωB97M-V_charge_on_them_e": 0.78, "B3LYP-D4_bonds_to_the_centre_Å": {"O on N of NH₂OH": [2.145, 2.201], "H₂O": [2.188, 2.189, 2.227, 2.254]}, "ωB97M-V_chemical_potential_less_that_with_no_outer_waters_kJ_per_mol": -55.0}], "the_first_cluster's_B3LYP-D4_atoms_Å": "In 0.000 0.000 0.000; N -1.655 -2.598 -0.030; O -1.571 -1.376 -0.694; H -2.100 -2.464 0.911; H -2.216 -3.258 -0.587; N 0.395 -1.015 -2.813; O 0.571 0.151 -2.063; H 0.286 -0.759 -3.823; H -0.447 -1.525 -2.493; O -1.376 1.690 -0.201; O 1.633 1.362 0.517; O 1.165 -1.911 0.268; O -0.415 -0.245 2.174; H -0.708 -2.995 0.101; H 1.222 -1.632 -2.696; H -1.397 2.378 0.529; H -2.302 1.373 -0.359; H 2.520 0.885 0.577; H 1.471 1.764 1.408; H 1.900 -2.034 -0.384; H 1.520 -1.989 1.194; H 0.301 -0.828 2.567; H -1.281 -0.716 2.342; O 1.381 -3.886 4.608; H 1.285 -4.740 4.157; H 0.604 -3.829 5.187; O -3.656 0.309 -0.655; H -4.137 0.380 -1.494; H -3.022 -0.449 -0.754; O 1.634 -1.771 2.885; H 1.537 -2.533 3.506; H 2.428 -1.256 3.170; O 3.933 0.097 0.730; H 3.977 -0.063 1.705; H 3.829 -0.782 0.332; O -4.777 -0.104 1.799; H -5.623 -0.573 1.736; H -4.505 0.071 0.865; O 2.871 -2.164 -1.799; H 3.285 -3.024 -1.976; H 3.581 -1.512 -1.915; O 3.833 -0.258 3.444; H 3.666 0.566 3.928; H 4.596 -0.694 3.903; O 0.192 -0.169 -5.492; H -0.432 0.566 -5.602; H -0.116 -0.845 -6.116; O 5.923 -1.478 4.696; H 6.724 -1.510 4.149; H 5.739 -2.406 4.913; O -1.303 3.564 1.666; H -2.100 3.607 2.217; H -0.598 3.205 2.255; O -2.664 -1.648 2.407; H -2.804 -2.166 3.214; H -3.497 -1.119 2.259; O 0.702 2.199 2.931; H 1.153 2.339 3.778; H 0.236 1.339 2.997"}], "run_times": ["a search by a learned potential (OrbMol-v2, with a cheap continuum), with single points by B3LYP-D4 in C-PCM water in PySCF, 3 runs (3 to 27 atoms): 18 to 458 s each on 8 vCPUs (AMD EPYC).", "relaxation of the likeliest forms by B3LYP-D4 in C-PCM water, in PySCF, 3 runs (27 to 29 atoms): 208 to 1,010 s each on 8 vCPUs (AMD EPYC, Intel Xeon).", "a search by a learned potential (OrbMol-v2, with a cheap continuum), with single points and forces by B3LYP-D4 in C-PCM water in PySCF, 2 runs (27 atoms): 436 to 476 s each on 8 vCPUs (Intel Xeon).", "relaxation of the likeliest forms by B3LYP-D4 in C-PCM water, in PySCF, 2 runs (3 to 5 atoms): 17 to 33 s each on 4 vCPUs (AMD EPYC).", "vibrations by B3LYP-D4 in C-PCM water, in PySCF, 2 runs (3 to 5 atoms): 5 to 11 s each on 4 vCPUs (AMD EPYC).", "def2-TZVPD single points in PySCF, in four functionals in SMD water, and in ωB97M-V also in C-PCM and a vacuum, 11 runs (3 to 27 atoms): 11 to 1,001 s each on 4 vCPUs (AMD EPYC).", "vibrations by B3LYP-D4 in C-PCM water, in PySCF, 4 runs (21 to 26 atoms): 371 to 866 s each on 16 vCPUs (AMD EPYC, Intel Xeon).", "a search of outer waters by a learned potential (OrbMol-v2, with a cheap continuum), 7 runs (41 to 62 atoms): 557 to 1,475 s each on 32 vCPUs (AMD EPYC, Intel Xeon).", "relaxation with outer waters by B3LYP-D4 in C-PCM water, in PySCF, 7 runs (41 to 62 atoms): 406 to 1,787 s each on 16 vCPUs (AMD EPYC).", "def2-TZVPD single points in PySCF, in three functionals in SMD water, 4 runs (57 to 62 atoms): 667 to 1,318 s each on 32 vCPUs (AMD EPYC, Intel Xeon).", "vibrations with outer waters by B3LYP-D4 in C-PCM water, in PySCF, 8 runs (41 to 59 atoms): 809 to 2,308 s each on 32 vCPUs (AMD EPYC, Intel Xeon).", "def2-TZVPD single points in PySCF, in three functionals in SMD water, 3 runs (41 atoms): 702 to 901 s each on 8 vCPUs (AMD EPYC, Intel Xeon).", "a search by a learned potential (OrbMol-v2, with a cheap continuum), with single points by B3LYP-D4 in C-PCM water in PySCF (29 atoms): 427 s on 16 vCPUs (AMD EPYC).", "a search by a learned potential (OrbMol-v2, with a cheap continuum), with single points and forces by B3LYP-D4 in C-PCM water in PySCF, 2 runs (26 to 29 atoms): 548 to 583 s each on 16 vCPUs (AMD EPYC, Intel Xeon)."]}